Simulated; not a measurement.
{"formula": "Pt3Ga2Sb", "space_group": "Cmcm", "property": "orbital make-up of the electronic states", "method": {"name": "r²SCAN, with Löwdin's projections of the states", "program": "our DFT code", "known_error": "In our tests on 61 crystals, our DFT code and VASP agreed within 0.05 eV on a centre and 1 point on a share nine times in ten, but another choice of orbitals often changes a share by 10 to 60% of itself, and typically moves a centre by 0.1 eV, or by 0.3 for an early metal's d and 0.7 for a metal's p."}, "notes": ["Our DFT code projects the states on free atoms' orbitals, made orthogonal by Löwdin's method, and our own script averages over energy, so counts and shares are approximate.", "A shell's centre is the mean energy of the middle 80% of its filled states, over all its element's atoms, and its marks are the means around their 10% and 90% points. Its count includes its share of the bonds, so a formally empty shell has one too.", "Energies are from the Fermi level, and states are counted down to −12 eV, or −17 for Ga 4s, Ga 4p, Sb 5s and Sb 5p. A shell may have gaps between its marks, so its centre is a mean and needn't be a level. Weight in a distant band can pull a mark far out, and the centre too.", "Densities of states are of both spins, and are converged to about 5%, except beside narrow peaks and in dips. Those at the Fermi level are averaged over about 0.1 eV, so beside a steep edge they take in its tail.", "The rest of the states lies in shells that aren't named, such as most elements' outer s, or in no orbital, as between the atoms. Most metals' empty p shells aren't projected on, so their neighbours' counts and shares take in part of that weight.", "These states are calculated without spin–orbit coupling, which would split Pt 5d and Sb 5p."], "values": {"filled_shells": {"Pt 5d": {"electrons_per_atom": 9.0, "centre_eV": -3.85, "lower_mark_eV": -6.1, "upper_mark_eV": -2.1}, "Ga 4s": {"electrons_per_atom": 1.3, "centre_eV": -6.86, "lower_mark_eV": -8.9, "upper_mark_eV": -1.9}, "Ga 4p": {"electrons_per_atom": 2.0, "centre_eV": -4.04, "lower_mark_eV": -8.2, "upper_mark_eV": -0.8}, "Sb 5s": {"electrons_per_atom": 1.6, "centre_eV": -10.02, "lower_mark_eV": -11.9, "upper_mark_eV": -2.8}, "Sb 5p": {"electrons_per_atom": 3.1, "centre_eV": -4.42, "lower_mark_eV": -7.4, "upper_mark_eV": -0.8}}, "states_at_the_fermi_level_per_eV_per_atom": 0.39, "mean_states_per_eV_per_atom_in_ranges_from_the_fermi_level": {"−1.5 to 0 eV": 0.33, "−0.3 to 0 eV": 0.32, "0 to 0.3 eV": 0.35, "0 to 1.5 eV": 0.35}, "shares_at_the_fermi_level_percent": {"Pt 5d": 32, "Ga 4p": 30, "Sb 5p": 20, "Ga 4s": 6, "Sb 5s": 4, "the rest": 7}, "states_at_the_fermi_level_per_eV_per_atom_of_its_element": {"Pt 5d": 0.25, "Ga 4s": 0.071, "Ga 4p": 0.35, "Sb 5s": 0.084, "Sb 5p": 0.47}}, "structure": {"cell": {"a": 11.54, "b": 6.897, "c": 5.461}, "sites": [["Pt", "4a", 0, 0, 0], ["Pt", "8e", 0.321, 0, 0], ["Ga", "8g", 0.1646, 0.1754, 0.25], ["Sb", "4c", 0, 0.6691, 0.25]], "relaxed_in": "r²SCAN", "starting_structure": "a calculated one from the Alexandria database"}, "ground_state": {"method": "r²SCAN", "program": "our DFT code", "energy_above_hull_meV_per_atom": 24, "magnetic_order": "none"}, "notes_on_the_results": {"notes": ["Within 1.5 eV of the Fermi level the density of states, per eV and atom and averaged over about 0.1 eV, is highest (0.42) at +1.15 eV. Within 1.5 eV of the Fermi level it is lowest (0.28) at the upper end of that range."]}, "run_times": {"this_property": ["Our DFT code, r²SCAN single point with density of states (12 atoms, 252 k-points, 1,452-point k-mesh for the density of states): 36 s on 16 vCPUs (AMD EPYC)."]}}